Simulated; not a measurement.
{"formula": "InAlWO6", "space_group": "P-31c", "property": "effective masses", "method": {"name": "r²SCAN without spin–orbit coupling or phonons, as the bare bands' conductivity masses, averaged over each edge's carriers at 300 K", "program": "The DFT code and BoltzTraP2 26.3.1", "known_error": "In our tests against HSE06 with spin–orbit coupling, r²SCAN's mean masses were 8% off for the electrons of 12 semiconductors and 13% off for the holes of nine, which were mostly too light."}, "notes": ["A carrier's mass is the harmonic mean over directions.", "The distance to the next band is the least at one k-point, among the states within 0.1 eV of the edge.", "Coordinates of k are in the reciprocal axes of the conventional cell.", "The remaining notes are on the crystal's structure and ground state.", "In a wide-gap oxide of Ti, V, Nb, Ta, Mo or W, the gap in r²SCAN is typically 0 to 15% below the measured edge of absorption, by our tests."], "structure": {"cell": {"a": 4.982, "c": 9.185}, "sites": [["In", "2b", 0, 0, 0], ["Al", "2c", "1/3", "2/3", 0.25], ["W", "2d", "2/3", "1/3", 0.25], ["O", "12i", 0.0027, 0.36, 0.1375]], "relaxed_in": "r²SCAN", "starting_structure": "a calculated one from the Alexandria database"}, "values": {"electron_mass_mₑ": 1.1, "electron_masses_by_direction_mₑ": {"in the ab plane": 1.4, "along c": 0.82}, "electron_density_of_states_mass_mₑ": 1.8, "effective_density_of_conduction_states_at_300_K_per_cm3": 5.9e+19, "conduction_bottom_at": "near k = (0.33, 0.33, 0.39)", "distance_to_the_next_conduction_band_eV": 0.5, "hole_mass_mₑ": 2.5, "hole_masses_by_direction_mₑ": {"in the ab plane": 4.5, "along c": 1.3}, "hole_density_of_states_mass_mₑ": 8.6, "effective_density_of_valence_states_at_300_K_per_cm3": 6.3e+20, "valence_top_at": "near k = (0.25, 0, 0)", "distance_to_the_next_valence_band_eV": 0.0}, "ground_state": {"method": "r²SCAN", "program": "dft", "energy_above_hull_meV_per_atom": 12, "magnetic_order": "none"}, "run_times": {"this_property": ["r²SCAN single point with band energies, 2 runs (18 atoms, 75 k-points): 6 s (bands at 1 k-point) and 15 s (bands at 44 k-points) on 4 vCPUs (AMD EPYC).", "r²SCAN single point with band energies, 4 runs (18 atoms, 75 k-points): from 11 s (bands at 275 k-points) to 18 s (bands at 320 k-points) on 16 vCPUs (AMD EPYC), summing to 52 s.", "BoltzTraP2, band interpolation and Boltzmann transport (18 atoms, 7 bands, 537 irreducible k-points): 6 s on 4 vCPUs (AMD EPYC).", "Together these used 16 vCPU-minutes."]}}